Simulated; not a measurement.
{"material": "amorphous SiO₂/largely crystalline HfO₂ with an oxide layer of 50% Al and 50% Hg", "family": "dipole layers between amorphous silica and largely crystalline hafnia", "design": {"dopant": "Hg", "codopant": "Al", "share": 50}, "added_cations_1e14_per_cm2": {"Al": 3.63, "Hg": 3.63}, "method": "Learned potentials made this structure. NEP89 quenched the two films, and PET-MAD relaxed them, and then, with every mass set to 25 u, melted the middle of the stack at 5000 K, held it at 3200 K for 4.5 ps, cooled it to 1400 K in 9 ps and then to 100 K, and relaxed it. r²SCAN at 500 eV (PAW, Γ point, dipole correction) then relaxed it for up to 12 steps, towards 0.12 eV/Å. Atoms tagged 0 stayed where the potentials put them, and those tagged 2 moved as one body. The undoped stacks' and crystalline oxides' values were calculated beforehand in the DFT code, with the same PAW files. A threshold shift is the vacuum step of a blank, which is the same stack with a layer of HfO₂, less this stack's.", "check_against_measurements": "This method missed its check: for six elements, differences between mean shifts were 0.32 V off, where 0.25 was allowed and predicting no change gives 0.44. That supports a large change's direction, and not its size. The other quantities are unchecked. Measured with Al alone, in other stacks: +40 mV for each 10¹⁴/cm² (Suarez-Segovia et al., IEEE Electron Device Letters), and +0.12 V for 0.56 nm of its oxide (Zheng et al., IEEE Transactions on Electron Devices, 2022). No measured shift was compared for Hg.", "limits": "There is no silicon channel, gate metal or fixed charge, and the layer was put at the interface by hand. The potentials have no explicit long-range electrostatics. PET-MAD's energies favour large dipoles more than r²SCAN's do, so it probably exaggerates differences between layers. The slab's free faces can set its gap. The melt's height is fixed by an assumed volume for each oxide, which the added thickness mostly repeats.", "note": "This is one small glass. Its step scatters from glass to glass by 0.6 to 1.2 V, depending on the layer, so only the mean of many is a prediction. A state's shares are as the DFT code divides it among the atoms, and another division would give other shares.", "zero_of_the_shifts": "The blank only adds HfO₂ to HfO₂, which should shift nothing, yet its vacuum step lies 0.26 ± 0.05 V from that of the stack with no layer, for an unknown cause. So the zero of these shifts is unsure by about that much, and those from the blank were mostly more negative than the measured ones.", "threshold_shift_of_all_cells_V": {"mean": -0.323, "standard_error": 0.075, "cells": 103, "mean_from_the_stack_with_no_layer": -0.052}, "r2SCAN": {"vacuum_step_hafnia_less_silica_eV": -2.061, "slab_gap_eV": 1.545, "highest_filled_state_shares": {"O": 0.86, "Si": 0.0, "Hf": 0.04, "Al": 0.01, "Hg": 0.09}, "lowest_empty_state_shares": {"O": 0.47, "Si": 0.0, "Hf": 0.03, "Al": 0.02, "Hg": 0.48}, "threshold_shift_V": 0.971, "largest_force_left_eV_per_angstrom": 1.102, "dopants": {"Al": {"effective_coordination_number": 4.09, "oxygen_bond_angstrom": 1.796, "share_of_its_oxygens_on_Si": 0.08, "share_of_its_oxygens_on_Hf": 0.85}, "Hg": {"effective_coordination_number": 2.4, "oxygen_bond_angstrom": 2.122, "share_of_its_oxygens_on_Si": 0.33, "share_of_its_oxygens_on_Hf": 0.56}}, "Si_O_Si_bridges": 45, "oxygens_on_one_Si": 6, "O_O_bonds": 0}, "structure_from_the_learned_potentials": {"cell_angstrom": [10.5, 10.5, 29.0], "elements": "O O O Si O O Si Si O O O O O O Si O O Si Si O O O Si O O Si Si Si Si O O O Si Si O O O O O O O O O Si O Si O O O O O O Si Si Si O Si O Si O Si O O Si O Si Si O O O O O O O Hf Hf O O O Hf O O O Hf O Hf Hf O O O O Hf O Hf O O Hf O Hf O Hf O O Hf O Hf O O O O O O Hf O O O O Hf Hf Hf O O O O O Hf O Hf O O O Hf Hf Hf O O Hf O Hf O O O O O O O Al O Hg O Al O Al Hg O Hg O O O Al Hg O", "tags": "010101000100110001111001111100000010100001110011001100111000000011110011212111122111122221111111211112222122122221112211222111121211211221221121111111111111111111", "positions_angstrom": [[1.491, 1.993, 8.873], [2.319, 3.908, 10.488], [9.067, 2.102, 5.368], [4.673, 9.057, 12.094], [9.126, 8.83, 7.525], [3.038, 3.303, 15.404], [10.117, 4.784, 8.249], [3.852, 3.66, 6.536], [1.049, 8.034, 7.592], [4.389, 8.436, 10.577], [8.272, 7.332, 5.525], [5.706, 0.946, 8.094], [7.373, 1.895, 10.062], [0.298, 10.186, 8.906], [5.2, 6.271, 7.151], [8.322, 10.027, 5.33], [3.523, 3.583, 8.097], [0.684, 0.955, 9.794], [2.09, 3.737, 12.106], [0.588, 3.333, 12.503], [7.747, 7.841, 11.324], [2.605, 4.09, 5.624], [10.39, 8.672, 8.528], [1.604, 0.567, 11.075], [0.495, 6.136, 11.73], [8.569, 1.579, 11.154], [7.445, 9.4, 11.093], [9.687, 3.35, 13.303], [1.323, 4.971, 5.999], [8.034, 4.657, 5.721], [4.728, 7.453, 6.145], [4.507, 6.543, 8.598], [7.152, 0.854, 8.846], [3.943, 8.838, 6.441], [2.308, 7.156, 9.721], [4.949, 4.838, 6.447], [9.815, 4.77, 9.809], [9.481, 3.463, 7.545], [6.614, 1.457, 5.649], [8.233, 0.871, 7.627], [0.058, 4.29, 5.259], [7.238, 9.858, 9.523], [2.994, 2.424, 12.531], [3.72, 7.804, 9.263], [1.112, 4.947, 7.627], [1.286, 8.006, 5.979], [9.908, 1.758, 10.299], [3.741, 1.75, 10.149], [4.82, 10.1, 6.014], [6.773, 6.34, 7.412], [8.536, 2.647, 12.349], [10.412, 7.948, 9.981], [9.26, 3.594, 5.928], [5.319, 1.043, 6.504], [2.804, 2.844, 9.348], [1.97, 7.848, 12.211], [3.078, 1.122, 11.526], [9.29, 6.03, 7.61], [9.034, 8.709, 5.901], [0.013, 8.662, 5.251], [8.076, 6.075, 6.528], [2.578, 8.879, 5.591], [1.52, 6.485, 5.502], [8.101, 0.973, 6.004], [6.145, 9.718, 11.968], [1.187, 7.341, 10.848], [1.548, 6.412, 13.02], [2.551, 5.111, 12.837], [3.565, 8.89, 8.02], [4.25, 2.17, 6.108], [3.779, 10.416, 12.277], [8.529, 0.022, 11.646], [6.881, 5.45, 23.042], [6.211, 6.118, 16.337], [4.169, 5.687, 23.142], [8.8, 0.49, 18.952], [4.448, 5.474, 18.437], [2.581, 1.13, 19.907], [2.494, 2.235, 17.562], [4.286, 1.784, 23.182], [8.193, 0.335, 23.184], [0.856, 8.056, 16.882], [6.805, 4.005, 19.764], [6.56, 5.015, 17.934], [3.34, 9.536, 21.05], [6.95, 7.377, 22.356], [1.387, 3.643, 21.573], [5.247, 7.4, 23.575], [10.467, 3.567, 23.162], [4.643, 0.437, 17.348], [9.737, 2.522, 14.676], [4.895, 7.226, 15.19], [0.115, 0.092, 19.628], [3.99, 10.37, 19.269], [8.312, 1.321, 20.76], [5.447, 5.677, 13.691], [9.543, 9.157, 22.977], [1.828, 6.04, 17.814], [4.571, 6.908, 19.671], [5.964, 0.227, 19.704], [0.986, 1.875, 18.875], [8.009, 8.135, 23.749], [8.296, 6.26, 21.211], [9.159, 5.186, 22.736], [5.676, 2.033, 21.749], [3.131, 4.298, 17.224], [2.7, 2.193, 22.1], [4.879, 5.474, 21.327], [7.609, 3.523, 16.732], [2.315, 5.099, 22.579], [2.964, 0.076, 23.341], [8.468, 9.09, 21.267], [6.371, 3.955, 21.594], [8.741, 5.758, 18.259], [0.077, 7.207, 19.544], [5.11, 3.411, 17.378], [10.242, 6.846, 23.222], [4.158, 9.013, 22.812], [8.528, 7.369, 19.468], [3.466, 1.47, 15.954], [4.616, 3.734, 23.656], [5.477, 0.094, 23.302], [8.004, 3.374, 22.64], [5.459, 1.846, 15.209], [3.206, 8.146, 15.907], [6.278, 9.623, 17.502], [9.776, 3.15, 18.843], [9.37, 1.878, 22.519], [8.116, 9.12, 18.463], [0.191, 0.429, 23.129], [6.592, 6.743, 19.31], [9.533, 2.906, 16.601], [6.813, 0.194, 21.676], [0.131, 5.033, 18.723], [2.568, 7.106, 20.136], [2.862, 7.427, 23.038], [1.672, 0.297, 21.608], [4.861, 8.557, 18.581], [1.279, 6.904, 21.83], [5.784, 8.848, 21.409], [0.36, 1.985, 21.087], [0.052, 5.178, 21.127], [0.821, 8.873, 21.945], [7.337, 0.938, 17.375], [6.07, 8.763, 15.823], [10.094, 1.16, 17.402], [2.067, 9.308, 16.57], [3.444, 5.742, 15.835], [5.071, 3.768, 14.376], [1.125, 6.628, 14.509], [1.532, 7.737, 18.63], [9.321, 4.911, 13.571], [6.308, 2.249, 16.741], [7.436, 5.447, 13.734], [2.09, 0.196, 15.575], [8.626, 6.215, 10.571], [2.383, 9.339, 18.344], [0.508, 4.192, 16.877], [4.592, 8.081, 13.34], [1.948, 6.792, 16.052], [9.0, 9.188, 14.719], [1.727, 3.847, 19.549]]}, "structure_after_r2SCAN": {"cell_angstrom": [10.5, 10.5, 29.0], "elements": "O O O Si O O Si Si O O O O O O Si O O Si Si O O O Si O O Si Si Si Si O O O Si Si O O O O O O O O O Si O Si O O O O O O Si Si Si O Si O Si O Si O O Si O Si Si O O O O O O O Hf Hf O O O Hf O O O Hf O Hf Hf O O O O Hf O Hf O O Hf O Hf O Hf O O Hf O Hf O O O O O O Hf O O O O Hf Hf Hf O O O O O Hf O Hf O O O Hf Hf Hf O O Hf O Hf O O O O O O O Al O Hg O Al O Al Hg O Hg O O O Al Hg O", "tags": "010101000100110001111001111100000010100001110011001100111000000011110011212111122111122221111111211112222122122221112211222111121211211221221121111111111111111111", "positions_angstrom": [[1.491, 1.993, 8.873], [2.173, 3.93, 10.473], [9.067, 2.102, 5.368], [4.655, 9.193, 12.047], [9.126, 8.83, 7.525], [2.636, 3.738, 15.394], [10.117, 4.784, 8.249], [3.852, 3.66, 6.536], [1.049, 8.034, 7.592], [4.386, 8.468, 10.585], [8.272, 7.332, 5.525], [5.706, 0.946, 8.094], [7.35, 1.942, 10.01], [0.294, 10.188, 8.922], [5.2, 6.271, 7.151], [8.322, 10.027, 5.33], [3.523, 3.583, 8.097], [0.66, 0.974, 9.787], [1.955, 3.819, 12.094], [0.453, 3.533, 12.622], [7.887, 7.941, 11.42], [2.605, 4.09, 5.624], [10.39, 8.672, 8.528], [1.575, 0.608, 11.073], [0.556, 6.071, 11.598], [8.539, 1.689, 11.11], [7.49, 9.471, 11.146], [9.452, 3.656, 13.182], [1.323, 4.971, 5.999], [8.034, 4.657, 5.721], [4.728, 7.453, 6.145], [4.507, 6.543, 8.598], [7.152, 0.854, 8.846], [3.943, 8.838, 6.441], [2.338, 7.17, 9.729], [4.949, 4.838, 6.447], [9.788, 4.759, 9.806], [9.481, 3.463, 7.545], [6.614, 1.457, 5.649], [8.233, 0.871, 7.627], [0.058, 4.29, 5.259], [7.269, 9.88, 9.566], [2.825, 2.496, 12.565], [3.738, 7.82, 9.257], [1.112, 4.947, 7.627], [1.286, 8.006, 5.979], [9.901, 1.808, 10.289], [3.711, 1.877, 10.198], [4.82, 10.1, 6.014], [6.773, 6.34, 7.412], [8.436, 2.831, 12.207], [10.408, 7.955, 9.977], [9.26, 3.594, 5.928], [5.319, 1.043, 6.504], [2.759, 2.896, 9.339], [1.838, 7.89, 12.218], [3.009, 1.226, 11.527], [9.29, 6.03, 7.61], [9.034, 8.709, 5.901], [0.013, 8.662, 5.251], [8.076, 6.075, 6.528], [2.578, 8.879, 5.591], [1.52, 6.485, 5.502], [8.101, 0.973, 6.004], [6.16, 9.729, 12.0], [1.186, 7.357, 10.809], [1.481, 6.415, 12.938], [2.558, 5.186, 12.778], [3.565, 8.89, 8.02], [4.25, 2.17, 6.108], [3.806, 10.56, 12.217], [8.472, 0.171, 11.673], [6.355, 5.806, 22.941], [6.342, 6.656, 16.204], [3.643, 6.043, 23.041], [8.362, 0.861, 18.871], [4.097, 5.961, 18.32], [2.077, 1.456, 19.756], [1.907, 2.634, 17.393], [3.76, 2.14, 23.08], [7.667, 0.691, 23.083], [0.077, 8.243, 16.331], [6.358, 4.434, 19.682], [6.139, 5.435, 17.908], [2.768, 9.833, 20.918], [6.424, 7.733, 22.255], [0.861, 3.999, 21.472], [4.721, 7.756, 23.474], [9.941, 3.923, 23.06], [4.102, 0.8, 17.216], [9.238, 3.042, 14.636], [4.596, 7.651, 15.182], [-0.362, 0.443, 19.581], [3.398, 10.645, 19.11], [7.772, 1.676, 20.664], [5.186, 6.023, 13.695], [9.017, 9.513, 22.876], [1.399, 6.439, 17.618], [4.111, 7.338, 19.617], [5.338, 0.541, 19.553], [0.51, 2.237, 18.762], [7.483, 8.491, 23.648], [7.77, 6.616, 21.11], [8.633, 5.542, 22.635], [5.15, 2.389, 21.648], [2.798, 4.618, 17.185], [2.174, 2.549, 21.999], [4.353, 5.83, 21.226], [7.057, 3.927, 16.665], [1.789, 5.455, 22.478], [2.438, 0.432, 23.24], [7.942, 9.446, 21.166], [5.845, 4.311, 21.493], [8.196, 6.174, 18.237], [-0.425, 7.559, 19.305], [4.652, 3.777, 17.413], [9.716, 7.202, 23.121], [3.632, 9.369, 22.71], [8.064, 7.836, 19.496], [2.948, 1.802, 15.842], [4.09, 4.09, 23.555], [4.951, 0.45, 23.201], [7.478, 3.73, 22.539], [4.981, 2.232, 15.168], [2.624, 8.471, 15.656], [5.801, 10.034, 17.527], [9.268, 3.529, 18.707], [8.844, 2.234, 22.417], [7.687, 9.51, 18.334], [-0.335, 0.785, 23.028], [6.135, 7.269, 19.214], [8.956, 3.256, 16.533], [6.287, 0.55, 21.575], [-0.36, 5.371, 18.583], [2.056, 7.442, 20.001], [2.336, 7.783, 22.936], [1.146, 0.653, 21.507], [4.233, 8.881, 18.374], [0.753, 7.26, 21.729], [5.258, 9.204, 21.307], [-0.177, 2.374, 20.981], [-0.446, 5.565, 21.027], [0.295, 9.229, 21.844], [6.85, 1.355, 17.344], [5.677, 9.214, 15.812], [9.631, 1.519, 17.333], [1.347, 9.586, 16.199], [3.279, 6.102, 15.856], [4.762, 4.125, 14.305], [0.88, 6.508, 14.379], [1.103, 7.999, 18.533], [9.036, 5.251, 13.166], [5.79, 2.624, 16.72], [7.145, 5.766, 13.526], [1.591, 0.551, 15.337], [8.652, 6.25, 10.599], [1.656, 9.593, 17.984], [-0.319, 4.798, 16.696], [4.427, 8.324, 13.353], [1.666, 6.994, 15.876], [8.474, 7.352, 15.995], [1.23, 4.214, 19.399]]}, "run_times": ["melt and quench of 2 cells with the learned potential PET-MAD, 64 runs (162 atoms): 2,296 to 6,358 s each on 4 vCPUs (AMD EPYC, Intel Xeon).", "r²SCAN relaxation, 126 runs (162 atoms): 115 to 1,462 s each on 16 vCPUs (AMD EPYC, Intel Xeon).", "HSE06 single point, 4 runs (162 atoms): 617 to 666 s each on 16 vCPUs (AMD EPYC)."]}